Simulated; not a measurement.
{"material": "amorphous InGaZnO₄", "defect": "O vacancy", "method": "These results are calculated by density functional theory, in the hybrid HSE06 unless a key names another functional. The film is modelled by 6 periodic cells, with no surface, which were chosen from 8 for a low energy and a wide gap. First the learned potential PET-MAD-S 1.6 quenched them from the melt at about 60 K/ps, with springs to keep hot anions from pairing. r²SCAN then aged each by keeping whichever of over 100 local disturbances lowered it, and r²SCAN+rVV10 relaxed it to zero stress. Plain r²SCAN then relaxed its atoms once more. Each site is a random O atom of a cell. The film only relaxes about the defect, and isn't melted or annealed with it. The search can move the defect by a bond or more, and to another place at each charge. Our plane-wave PAW DFT code relaxed each charge at fixed volume and spin, first in r²SCAN (500 eV) from distorted starts and from the neighbouring charges' structures, and then in HSE06 (450 eV) from the best of those, at the k-point (¼, ¼, ¼), with Γ too for the band edges. Spin–orbit coupling and zero-point motion are left out. Charged cells have Kumagai and Oba's correction, and vertical levels that of Gake et al., both in our own code, with the film's dielectric constants from perturbation theory in r²SCAN, at Γ in one to three of its cells.", "known_error": "In our tests, mostly on vacancies, H and main-group guests in oxides and nitrides, a site's thermodynamic level in HSE06 moved by 0.05 eV in VASP at the same structures (root mean square), by 0.2 in a cell four times as large, and by 0.2 with 60% more starts, which moved a mean of six sites by 0.1. Most hardly moved, and a few by 1 eV or more. Those starts moved HSE06's vertical levels by 0.4 eV, and formation energies in both HSE06 and r²SCAN by 0.2, apart from two sites in Si₃N₄. Where we compared them, HSE06's gaps of such cells lay from about 1.5 eV under measured ones (SiO₂ and AlN) to about 1 over (Nb₂O₅), so whether a level near an edge is in a real film's gap isn't settled.", "check_against_measurements": "In HSE06, eleven vertical levels in amorphous oxides were 0.9 eV from measured absorption, photoemission and detrapping energies (root mean square), which misses our bar of 0.6, though an absorption also has the attraction that these leave out. The error in a change was 1.2 eV, against 2.1 for predicting none. HSE06's thermodynamic levels in two silicate glasses failed against redox potentials in melts: under 80% of pairs were in order, and changes were worse than predicting none. A melt compensates each charge and these cells don't, and the errors follow the defect's charge, by about 1 eV for each unit.", "definitions": "A level is the Fermi level at which two relaxed charges are equal in energy, whatever barrier lies between them. A vertical level keeps the atoms of its first charge, and has no attraction between electron and hole. Each method's edges are its own highest filled and lowest empty levels of the same cell with nothing added. They can be tail states, and they and the film's own traps can lie on the miscoordinated atoms that a fast quench leaves. U is the level at which a charge gains an electron less that at which it loses one. It is given only at sites where every carrier is on or beside the defect, so its mean needn't be the difference of the mean levels. A carrier counts as spread if under about half of it lies in a sphere of 15 atoms' volume. So small a cell can't hold a shallow, hydrogen-like state. A state with no unpaired electron is spin-restricted. Each method has its own state of each charge, which is the lowest that it found, except that one with a spread carrier has to be 0.7 eV lower to count, and one with a carrier trapped elsewhere 0.5 eV. Charges that weren't tried can be lower, as the film itself can trap further carriers. A bond is any contact within 0.45 Å of the covalent radii's sum that no third atom bridges at over 80°. Formation energies have the Fermi level at the method's own valence edge, and exchange atoms with O₂ molecules. They leave out what the glass itself gained, where undoing the defect shows a gain. That as first relaxed is of the vacancy where it was made, with no search. An atom's spin or share is that in its Voronoi cell.", "charges_tried": ["+2", "+1", "0", "−1", "−2"], "site": "8 of 12", "place_angstrom": [9.07, 2.29, 6.86], "bonds_of_the_O_that_was_there_in_r2scan": "Ga at 1.91, Zn at 1.93, Zn at 2.04, In at 2.07 Å", "the_host_cells_atoms_by_number_of_bonds_in_r2scan": {"Ga": {"4": 6, "5": 8, "6": 1}, "In": {"5": 10, "6": 5}, "O": {"3": 24, "4": 36}, "Zn": {"4": 9, "5": 6}}, "structure_before_relaxing_made_from_the_r2scan_host": {"lattice_angstrom": [[10.762, 0.066, 0.097], [0.063, 10.805, 0.177], [0.095, 0.18, 10.939]], "positions_angstrom": {"Ga1": [2.59, 1.94, 9.95], "Ga2": [9.46, 5.18, 1.3], "Ga3": [8.39, 5.13, 3.94], "Ga4": [1.26, 4.55, 8.1], "Ga5": [6.29, 9.72, 11.12], "Ga6": [4.01, 0.73, 1.12], "Ga7": [6.74, 2.55, 2.58], "Ga8": [10.68, 6.8, 5.81], "Ga9": [8.2, 8.57, 4.91], "Ga10": [0.87, 7.82, 10.65], "Ga11": [3.27, 10.95, 4.59], "Ga12": [10.82, 9.31, 8.26], "Ga13": [5.03, 8.96, 6.16], "Ga14": [10.84, 10.17, 5.41], "Ga15": [7.65, 3.0, 7.92], "In16": [9.28, 6.02, 9.02], "In17": [0.11, 2.49, 3.29], "In18": [4.53, 4.32, 8.61], "In19": [1.58, 4.73, 0.12], "In20": [3.79, 6.86, 1.08], "In21": [5.02, 1.25, 7.4], "In22": [2.47, 7.81, 7.76], "In23": [6.45, 4.66, 0.59], "In24": [7.12, 6.26, 6.6], "In25": [5.58, 7.35, 9.18], "In26": [9.94, 1.98, 0.24], "In27": [10.5, 1.49, 8.12], "In28": [7.66, 9.73, 8.04], "In29": [9.11, 10.71, 2.88], "In30": [1.54, -0.77, 1.87], "O31": [0.79, 1.58, 9.8], "O32": [6.65, 2.2, 6.33], "O33": [8.01, 4.81, 7.81], "O34": [10.56, 5.55, 7.14], "O35": [3.7, 5.92, 4.23], "O36": [1.93, 3.27, 3.97], "O37": [2.5, 5.78, 7.56], "O38": [8.74, 2.41, 9.47], "O39": [5.19, 3.3, 3.35], "O40": [0.21, 6.23, 1.0], "O41": [3.24, 0.99, 2.78], "O42": [0.17, 4.73, 9.59], "O43": [0.91, 6.65, 4.17], "O44": [9.47, 10.35, 9.03], "O45": [1.7, 10.01, 4.28], "O46": [2.45, 6.85, 10.43], "O47": [6.78, 5.02, 4.88], "O48": [5.78, 6.3, 1.88], "O49": [5.98, 2.78, 8.81], "O50": [10.55, 3.63, 1.44], "O51": [3.52, 1.16, 5.84], "O52": [9.92, 0.97, 4.46], "O53": [4.34, 8.73, 8.19], "O54": [4.11, 3.74, 6.53], "O55": [4.89, 8.53, 10.82], "O56": [5.25, 6.01, 7.52], "O57": [10.02, 9.07, 4.0], "O58": [6.51, 7.97, 5.59], "O59": [0.98, 3.03, 7.03], "O60": [4.65, 9.75, 4.46], "O61": [8.87, 6.41, 2.65], "O62": [7.66, 8.47, 0.38], "O63": [3.41, 2.37, 0.53], "O64": [7.3, 1.08, 3.52], "O65": [8.87, 6.82, 5.34], "O66": [8.54, 0.46, 0.73], "O67": [7.85, 4.05, 2.41], "O68": [2.81, 10.54, 0.41], "O69": [7.53, 7.61, 8.38], "O70": [5.66, 10.69, 1.51], "O71": [9.84, 4.11, 4.41], "O72": [6.04, 10.35, 6.89], "O73": [6.3, 2.59, 0.79], "O74": [10.92, 0.94, 1.97], "O75": [0.5, 8.24, 6.59], "O76": [1.64, 9.1, 9.21], "O77": [10.29, 7.79, 9.43], "O78": [2.63, 3.78, 9.35], "O79": [3.59, 0.92, 8.82], "O80": [8.37, 5.52, 10.86], "O81": [0.57, 10.71, 7.01], "O82": [2.87, 4.91, 1.76], "O83": [3.44, 7.96, 5.93], "O84": [5.09, 5.59, 10.27], "O85": [6.61, 10.75, 9.64], "O86": [8.71, 9.92, 6.14], "O87": [10.83, 8.96, 1.07], "O88": [7.55, 9.1, 3.23], "O89": [2.63, 8.15, 2.28], "Zn90": [9.31, 9.74, 10.92], "Zn91": [3.38, 3.04, 2.48], "Zn92": [2.5, 2.79, 5.85], "Zn93": [7.36, 7.53, 2.01], "Zn94": [2.01, 5.19, 3.55], "Zn95": [7.1, 1.61, 10.35], "Zn96": [2.75, 7.88, 4.16], "Zn97": [6.07, 10.35, 3.41], "Zn98": [5.56, 3.35, 5.28], "Zn99": [5.35, 5.39, 3.52], "Zn100": [10.04, 3.86, 6.28], "Zn101": [10.63, 7.55, 2.73], "Zn102": [8.13, 1.13, 5.47], "Zn103": [3.49, 9.87, 9.66], "Zn104": [3.84, 5.79, 6.11]}}, "gap_in_hse06_ev": 2.61, "gap_in_r2scan_ev": 1.39, "levels": [{"charges": "+2/+1", "above_valence_edge_in_hse06_ev": null, "below_conduction_edge_in_hse06_ev": null, "notes_on_hse06": ["Here there is no value, as a carrier is spread over the cell at charge +1."]}, {"charges": "+1/0", "above_valence_edge_in_hse06_ev": null, "below_conduction_edge_in_hse06_ev": null, "notes_on_hse06": ["Here there is no value, as a carrier is spread over the cell at charge +1."]}, {"charges": "0/−1", "above_valence_edge_in_hse06_ev": null, "below_conduction_edge_in_hse06_ev": null, "notes_on_hse06": ["Here there is no value, as a carrier is spread over the cell at charge −1."]}, {"charges": "−1/−2", "above_valence_edge_in_hse06_ev": null, "below_conduction_edge_in_hse06_ev": null, "notes_on_hse06": ["Here there is no value, as a carrier is spread over the cell at charge −1 and −2."]}, {"charges": "+2/0", "above_valence_edge_in_hse06_ev": 2.57, "below_conduction_edge_in_hse06_ev": 0.04, "above_valence_edge_in_r2scan_ev": 1.56}], "vertical_levels": [{"from_charge": "0", "to_charge": "+1", "above_valence_edge_in_hse06_ev": 0.53, "below_conduction_edge_in_hse06_ev": 2.08}], "neutral_formation_energy_as_first_relaxed_in_hse06_ev": 3.36, "neutral_formation_energy_as_first_relaxed_in_r2scan_ev": 3.53, "states_in_hse06": [{"charge": "+2", "unpaired_electrons": 0, "lowest_of_the_charges_tried_at_fermi_levels": "below 2.57 eV", "formation_energy_in_hse06_ev": -1.79, "formation_energy_in_r2scan_ev": 0.29, "correction_included_in_hse06_ev": 0.38, "unpaired_electrons_tried_in_either_method": [0], "starts": {"HSE06": 1, "r²SCAN": 7}, "largest_force_ev_per_angstrom": 0.009, "relaxed_positions_of_atoms_that_moved_over_0.15_angstrom": {"Ga8": [10.71, 6.97, 5.78], "Ga15": [7.52, 3.14, 7.92], "In21": [4.86, 1.37, 7.36], "In26": [10.1, 1.9, 0.39], "O32": [7.13, 2.39, 6.27], "O33": [8.3, 4.78, 7.58], "O34": [10.73, 5.8, 7.2], "O37": [2.66, 5.73, 7.62], "O38": [8.76, 2.32, 9.02], "O51": [3.28, 1.07, 5.94], "O54": [4.22, 3.47, 6.58], "O56": [5.37, 5.92, 7.49], "O58": [6.53, 8.09, 5.7], "O59": [0.74, 3.12, 7.03], "O71": [9.7, 4.04, 4.55], "O72": [6.04, 10.57, 6.87], "O75": [0.55, 8.39, 6.56], "Zn98": [5.72, 3.39, 5.3], "Zn100": [9.92, 4.21, 6.4], "Zn102": [8.02, 0.98, 5.35], "Zn104": [3.96, 5.92, 6.11]}}, {"charge": "+1", "unpaired_electrons": 1, "carriers": "some spread over the cell", "atoms_with_most_spin": [{"atom": "In27", "spin": 0.04, "from_where_the_vacancy_was_made_angstrom": 2.1, "bonds": "O at 2.02, O at 2.07, O at 2.12, O at 2.19, O at 2.36 Å"}], "unpaired_electrons_tried_in_either_method": [1], "starts": {"HSE06": 3, "r²SCAN": 17}, "largest_force_ev_per_angstrom": 0.019, "relaxed_positions_of_atoms_that_moved_over_0.15_angstrom": {"Ga8": [10.71, 6.95, 5.78], "Ga15": [7.54, 3.13, 7.95], "In21": [4.88, 1.37, 7.37], "In26": [10.06, 1.93, 0.35], "O32": [7.12, 2.37, 6.3], "O33": [8.3, 4.77, 7.59], "O34": [10.72, 5.78, 7.19], "O37": [2.66, 5.73, 7.62], "O38": [8.77, 2.33, 9.09], "O51": [3.3, 1.08, 5.94], "O54": [4.22, 3.48, 6.59], "O58": [6.53, 8.08, 5.7], "O59": [0.77, 3.11, 7.02], "O71": [9.71, 4.05, 4.55], "O72": [6.03, 10.55, 6.87], "Zn98": [5.73, 3.39, 5.32], "Zn100": [9.91, 4.17, 6.41], "Zn102": [8.05, 0.99, 5.36], "Zn104": [3.96, 5.9, 6.11]}}, {"charge": "0", "unpaired_electrons": 0, "carriers": "on or beside the defect", "lowest_of_the_charges_tried_at_fermi_levels": "above 2.57 eV", "formation_energy_in_hse06_ev": 3.35, "formation_energy_in_r2scan_ev": 3.41, "shortest_new_or_shortened_unbridged_contacts_between_the_films_cations": ["Ga15–In27 at 2.78 Å"], "other_minima": [{"uncorrected_energy_over_this_in_hse06_ev": 0.89, "unpaired_electrons": 2, "carriers": "some away from the defect"}], "unpaired_electrons_tried_in_either_method": [0, 2], "starts": {"HSE06": 3, "r²SCAN": 23}, "largest_force_ev_per_angstrom": 0.027, "relaxed_positions_of_atoms_that_moved_over_0.15_angstrom": {"Ga1": [2.4, 1.82, 9.91], "Ga2": [9.64, 5.29, 1.17], "Ga3": [8.22, 4.8, 3.69], "Ga5": [6.28, 9.55, 11.13], "Ga6": [4.11, 0.98, 1.01], "Ga7": [6.41, 2.35, 2.6], "Ga8": [10.7, 6.97, 5.84], "Ga12": [10.9, 9.44, 8.31], "Ga15": [7.73, 2.92, 8.06], "In19": [1.79, 4.59, 0.11], "In23": [6.76, 4.17, 0.22], "In25": [5.63, 7.19, 9.18], "In27": [10.2, 1.63, 7.93], "O31": [0.56, 1.63, 9.66], "O32": [6.94, 2.25, 6.32], "O33": [8.24, 4.7, 7.65], "O34": [10.64, 5.75, 7.22], "O38": [8.2, 2.92, 10.15], "O39": [5.05, 3.24, 3.48], "O40": [0.34, 6.3, 1.08], "O42": [0.25, 4.84, 9.66], "O45": [1.67, 10.18, 4.24], "O56": [5.36, 5.9, 7.48], "O59": [0.8, 3.17, 6.93], "O61": [8.85, 6.19, 2.64], "O63": [2.89, 2.49, 0.57], "O64": [7.15, 0.92, 3.46], "O65": [8.91, 6.92, 5.45], "O67": [7.59, 3.74, 2.23], "O68": [2.84, 10.72, 0.34], "O70": [5.5, 10.47, 1.46], "O71": [9.55, 3.9, 4.52], "O73": [5.73, 2.23, 0.86], "O75": [0.56, 8.4, 6.62], "O78": [2.59, 3.68, 9.22], "O80": [8.43, 5.68, 10.85], "O81": [0.49, 10.86, 7.01], "O84": [5.33, 5.34, 10.19], "Zn91": [3.23, 3.03, 2.56], "Zn93": [7.37, 7.35, 1.97], "Zn95": [7.05, 1.36, 10.54], "Zn97": [5.98, 10.1, 3.29], "Zn99": [5.25, 5.29, 3.4], "Zn100": [9.83, 4.13, 6.39], "Zn102": [7.95, 0.94, 5.36]}}, {"charge": "−1", "unpaired_electrons": 1, "carriers": "some spread over the cell", "shortest_new_or_shortened_unbridged_contacts_between_the_films_cations": ["Ga15–In27 at 2.77 Å"], "atoms_with_most_spin": [{"atom": "In23", "spin": 0.03, "from_where_the_vacancy_was_made_angstrom": 5.3, "bonds": "O at 2.07, O at 2.09, O at 2.22, O at 2.25, O at 2.33 Å"}], "unpaired_electrons_tried_in_either_method": [1], "starts": {"HSE06": 3, "r²SCAN": 32}, "largest_force_ev_per_angstrom": 0.026, "relaxed_positions_of_atoms_that_moved_over_0.15_angstrom": {"Ga1": [2.39, 1.82, 9.91], "Ga2": [9.66, 5.3, 1.17], "Ga3": [8.23, 4.8, 3.69], "Ga6": [4.11, 0.99, 1.01], "Ga7": [6.42, 2.34, 2.6], "Ga8": [10.71, 6.97, 5.84], "Ga12": [10.9, 9.44, 8.31], "Ga15": [7.74, 2.92, 8.08], "In19": [1.79, 4.58, 0.11], "In23": [6.73, 4.24, 0.28], "In25": [5.63, 7.19, 9.17], "In27": [10.19, 1.63, 7.93], "O31": [0.55, 1.63, 9.66], "O32": [6.95, 2.26, 6.32], "O33": [8.25, 4.69, 7.64], "O34": [10.65, 5.75, 7.22], "O38": [8.18, 2.97, 10.16], "O39": [5.06, 3.24, 3.49], "O40": [0.36, 6.32, 1.08], "O45": [1.67, 10.16, 4.25], "O56": [5.36, 5.91, 7.47], "O59": [0.8, 3.17, 6.93], "O61": [8.86, 6.19, 2.65], "O63": [2.87, 2.49, 0.58], "O64": [7.15, 0.91, 3.47], "O65": [8.91, 6.93, 5.45], "O67": [7.62, 3.72, 2.25], "O68": [2.85, 10.73, 0.34], "O70": [5.49, 10.48, 1.47], "O71": [9.57, 3.91, 4.53], "O73": [5.71, 2.24, 0.87], "O75": [0.56, 8.4, 6.61], "O78": [2.59, 3.67, 9.2], "O80": [8.44, 5.71, 10.86], "O81": [0.49, 10.87, 7.02], "O84": [5.3, 5.35, 10.18], "Zn91": [3.24, 3.04, 2.57], "Zn93": [7.38, 7.34, 1.95], "Zn95": [7.03, 1.4, 10.53], "Zn97": [5.99, 10.09, 3.29], "Zn99": [5.26, 5.28, 3.39], "Zn100": [9.83, 4.13, 6.4], "Zn102": [7.95, 0.94, 5.37]}}, {"charge": "−2", "unpaired_electrons": 0, "carriers": "some spread over the cell", "shortest_new_or_shortened_unbridged_contacts_between_the_films_cations": ["Ga15–In27 at 2.75 Å"], "unpaired_electrons_tried_in_either_method": [0], "starts": {"HSE06": 1, "r²SCAN": 32}, "largest_force_ev_per_angstrom": 0.016, "relaxed_positions_of_atoms_that_moved_over_0.15_angstrom": {"Ga1": [2.38, 1.81, 9.91], "Ga2": [9.66, 5.3, 1.17], "Ga3": [8.23, 4.8, 3.7], "Ga6": [4.1, 0.99, 1.02], "Ga7": [6.43, 2.33, 2.61], "Ga8": [10.71, 6.97, 5.84], "Ga12": [10.91, 9.44, 8.31], "Ga15": [7.75, 2.92, 8.1], "In19": [1.78, 4.56, 0.12], "In23": [6.71, 4.3, 0.33], "In25": [5.64, 7.19, 9.17], "In27": [10.17, 1.62, 7.94], "O31": [0.54, 1.63, 9.67], "O32": [6.95, 2.26, 6.33], "O33": [8.25, 4.69, 7.63], "O34": [10.65, 5.75, 7.21], "O38": [8.16, 3.0, 10.17], "O39": [5.06, 3.23, 3.49], "O40": [0.36, 6.33, 1.09], "O56": [5.36, 5.9, 7.46], "O59": [0.8, 3.16, 6.94], "O61": [8.87, 6.19, 2.66], "O63": [2.86, 2.49, 0.58], "O64": [7.14, 0.89, 3.48], "O65": [8.91, 6.92, 5.45], "O67": [7.64, 3.69, 2.26], "O68": [2.84, 10.74, 0.34], "O70": [5.48, 10.47, 1.48], "O71": [9.58, 3.92, 4.54], "O73": [5.7, 2.24, 0.89], "O75": [0.56, 8.41, 6.61], "O78": [2.59, 3.66, 9.2], "O80": [8.44, 5.73, 10.87], "O81": [0.48, 10.87, 7.03], "O84": [5.28, 5.36, 10.17], "O88": [7.56, 8.95, 3.2], "Zn91": [3.24, 3.04, 2.57], "Zn93": [7.39, 7.34, 1.94], "Zn95": [7.01, 1.44, 10.52], "Zn97": [5.98, 10.07, 3.3], "Zn98": [5.68, 3.38, 5.37], "Zn99": [5.27, 5.28, 3.38], "Zn100": [9.83, 4.13, 6.4], "Zn102": [7.95, 0.94, 5.37]}}]}